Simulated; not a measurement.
{"formula": "Zn2FeTeO6", "space_group": "P1", "property": "magnetic ordering temperature, exchange couplings and magnons", "method": {"name": "r²SCAN+U (U = 2.5 eV on Fe) fit to collinear orders' energies, with a classical Monte Carlo", "program": "The DFT code and UppASD 6.0.2", "known_error": "On oxides and fluorides with a U it was mostly too low, and came within a quarter of the measured ordering temperature for 7 of 9 in our first test but only 1 of 11 in a second, where it gave 0.1 to 2 times the measured one, and it was far too high for a ferromagnetic iodide."}, "notes": ["The couplings are from the energies of collinear orders, with the relaxed crystal held. 38 runs were made, in cells of up to 40 atoms. The k-meshes have 48 to 108 points.", "The magnons are from linear spin-wave theory without anisotropy.", "The Curie–Weiss temperature is much rougher than an ordering temperature, and can have the wrong sign where couplings compete.", "A coupling's neighbours are the number of such pairs that an atom of its first site has, on average.", "With the same couplings, quantum spins S would have mean-field and Curie–Weiss temperatures (S + 1)/S times as large as these classical ones.", "With a U the couplings and magnons may still be too strong. Classical spins order too low, which can hide that in the temperature.", "The values leave out spin–orbit coupling.", "The remaining notes are on the crystal's structure and ground state.", "In our tests on oxides, the gap in r²SCAN with a U missed measured ones by 0.5 eV on average, and was about as often too wide as too narrow.", "r²SCAN+U can choose the wrong magnetic order, or give one to a crystal that really has none."], "caution": "Some of these results are doubtful; see the notes after them.", "structure": {"cell": {"a": 5.176, "b": 5.209, "c": 5.504, "alpha": 117.28, "beta": 91.23, "gamma": 119.25}, "sites": [["Zn", "1a", 0, 0, 0], ["Zn", "1a", 0.498, 0.9898, 0.4846], ["Fe", "1a", 0.2803, 0.5524, 0.8333], ["Te", "1a", 0.7881, 0.5673, 0.3566], ["O", "1a", 0.0412, 0.4496, 0.1406], ["O", "1a", 0.1621, 0.0302, 0.6164], ["O", "1a", 0.4153, 0.0996, 0.1469], ["O", "1a", 0.5868, 0.7402, 0.6212], ["O", "1a", 0.6809, 0.7222, 0.135], ["O", "1a", 0.8859, 0.451, 0.6206]], "relaxed_in": "r²SCAN+U (U = 2.5 eV on Fe)", "starting_structure": "a calculated one from the Alexandria database"}, "values": {"neel_temperature_K": 7.9, "mean_field_temperature_K": 12, "curie_weiss_temperature_K": -11, "model_keeps_the_order": true, "magnon_bandwidth_meV": 1.8, "fastest_magnon_speed_km_per_s": 1.0, "slowest_magnon_speed_km_per_s": 0.3, "mean_spins_with_what_they_induce_μB": {"Fe": 4.0}, "chief_couplings": [{"pair": "Fe–Fe", "distance_Å": 5.18, "neighbours": 2, "spins": "opposed", "J_meV": 0.03}, {"pair": "Fe–Fe", "distance_Å": 5.21, "neighbours": 2, "spins": "opposed", "J_meV": -0.38}, {"pair": "Fe–Fe", "distance_Å": 5.25, "neighbours": 2, "spins": "parallel", "J_meV": 0.02}, {"pair": "Fe–Fe", "distance_Å": 5.51, "neighbours": 2, "spins": "opposed", "J_meV": -0.81}, {"pair": "Fe–Fe", "distance_Å": 5.51, "neighbours": 2, "spins": "opposed", "J_meV": -0.3}, {"pair": "Fe–Fe", "distance_Å": 5.58, "neighbours": 2, "spins": "parallel", "J_meV": -0.15}, {"pair": "Fe–Fe", "distance_Å": 7.47, "neighbours": 2, "spins": "parallel", "J_meV": 0.07}, {"pair": "Fe–Fe", "distance_Å": 7.64, "neighbours": 2, "spins": "parallel", "J_meV": 0.04}, {"pair": "Fe–Fe", "distance_Å": 7.69, "neighbours": 2, "spins": "parallel", "J_meV": 0.05}, {"pair": "Fe–Fe", "distance_Å": 8.96, "neighbours": 2, "spins": "parallel", "J_meV": -0.02}, {"pair": "Fe–Fe", "distance_Å": 9.03, "neighbours": 2, "spins": "opposed", "J_meV": -0.03}, {"pair": "Fe–Fe", "distance_Å": 9.09, "neighbours": 2, "spins": "opposed", "J_meV": -0.02}]}, "ground_state": {"method": "r²SCAN+U", "program": "dft", "energy_above_hull_meV_per_atom": 61, "magnetic_order": "antiferromagnetic"}, "notes_on_the_results": {"notes": ["They are fitted to E = −Σ J e·e over pairs of unit vectors, so a positive J favours parallel spins. There are 16 couplings, out to 9.2 Å, which take in those of longer bonds. Of the couplings, 4 are too small to tell from none, and taken as none. The fit has no separate term for one bond within that reach, at 9.25 Å, so its coupling is either missing or taken in by others. The fit misses the energies by 0.01 meV per spin, where those energies span 3.0 meV per spin.", "All of one atom's couplings add up to: Fe +3.04 meV. In such a sum each counts as positive where it favours this order. In the model, parallel spins lie 3.0 meV per spin above this order, with the structure held.", "In the model this order is stable against every small turn, so no spiral, canting or other order lies lower."]}, "run_times": {"this_property": ["r²SCAN+U single point, 38 runs (spin-polarised): from 16 s (20 atoms, 90 k-points) to 95 s (40 atoms, 48 k-points) on 16 vCPUs (AMD EPYC), summing to 34 min.", "UppASD, classical Heisenberg Monte Carlo temperature scan with the model's ground state and spin waves (2 spins and 24 couplings per cell, supercells of some thousands of spins): 23 s on 16 vCPUs (AMD EPYC).", "Together these used 9.1 vCPU-hours."]}}